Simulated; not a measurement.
{"formula": "Mn2AlB2", "space_group": "Cmmm", "property": "relaxed structure and formation energy", "method": {"name": "r²SCAN", "program": "dft", "known_error": "On magnetic metals in our tests, it missed measured formation enthalpies by 0.08 eV per atom and volumes by 2% on average."}, "notes": ["A learned potential took the relaxation's first steps, and DFT finished it. No distortion of lower symmetry was looked for, except any that an order of spins or orbitals brings, so the crystal may be unstable against one.", "The hull is built from a list of measured and predicted phases of these elements, in the same method. Most of those were relaxed by a learned potential and then loosely by DFT, which in a few left the potential's cell as it was.", "In our tests the cohesive energies of 22 transition metals missed by 0.4 eV per atom on average, and a compound carries its elements' errors in proportion.", "The states at the Fermi level are averaged over about 0.1 eV.", "Our list of phases has no other structure of this formula, so none was compared.", "r²SCAN can give a metal moments that are too large, or that the real one lacks, and can choose the wrong order."], "values": {"formation_energy_eV_per_atom": -0.398, "energy_above_hull_meV_per_atom": 0, "cohesive_energy_eV_per_atom": 4.88, "band_gap_eV": 0.0, "states_at_fermi_level_per_eV_per_atom": 0.36, "unenhanced_sommerfeld_coefficient_mJ_per_K2_per_mol_of_atoms": 0.84, "density_g_per_cm3": 5.49, "volume_Å3_per_atom": 9.59, "magnetic_order": "antiferromagnetic", "kind_of_order_is_decided_in_this_method": true, "net_moment_μB_per_formula_unit": 0.0, "dimensions_of_bonding": 3, "is_polar": false, "nearest_neighbours_Å": {"B–B": 1.75, "Mn–B": 2.2, "Al–B": 2.3}, "neighbours": {"Mn": "6 B at 2.20 Å, 4 Al at 2.62 Å and 6 Mn (2 at 2.77, 2 at 2.92 and 2 at 2.96 Å)", "Al": "2 B at 2.30 Å (180° apart), 8 Mn at 2.62 Å and 4 Al (2 at 2.92 and 2 at 2.96 Å)", "B": "2 B at 1.75 Å (115° apart), 6 Mn at 2.20 Å and 1 Al at 2.30 Å"}, "lowest_mixture_of_other_formulas": [{"formula": "MnB", "space_group": "Pnma", "share_of_atoms": 0.695, "formation_energy_eV_per_atom": -0.468, "structure_is_from": "the Materials Project"}, {"formula": "Mn3Al10", "space_group": "P6_3/mmc", "share_of_atoms": 0.229, "formation_energy_eV_per_atom": -0.214, "structure_is_from": "the Materials Project"}, {"formula": "Al23B50", "space_group": "P-1", "share_of_atoms": 0.077, "formation_energy_eV_per_atom": -0.065, "structure_is_from": "the Materials Project"}], "energy_above_that_mixture_meV_per_atom": -19}, "measured": ["Measured at an unlisted temperature: a = 2.920 Å, b = 11.080 Å and c = 2.890 Å (Becher et al., Zeitschrift für anorganische und allgemeine Chemie 344, 140, 1966; COD 1534243). The relaxed volume is 2.6% larger. In the measured cell, the relaxed fractional coordinates put every atom within 0.02 Å of its measured place.", "The measured magnetic order is antiferromagnetic, down to 5 K, by magnetisation and NMR, on single crystals (Lamichhane et al., arXiv:1903.00630, 2019).", "The measured ordered moment of its Mn atoms is 0.71 μB, at 1.6 K, by neutron diffraction (Potashnikov et al., Journal of Magnetism and Magnetic Materials, 2019).", "The measured Néel temperature is 313 K, by magnetisation, resistance and NMR, on single crystals (Lamichhane et al., arXiv:1903.00630, 2019).", "The measured isotropic shear modulus is 102 GPa, with 9 to 12 vol% of impurity phases, at 300 K, by resonant ultrasound spectroscopy, on a polycrystal (Kota et al., Journal of the European Ceramic Society, 2018). In a magnet, the spins and their domains can soften a measured modulus.", "The measured isotropic Young's modulus is 243 GPa, with 9 to 12 vol% of impurity phases, at 300 K, by resonant ultrasound spectroscopy, on a polycrystal (Kota et al., Journal of the European Ceramic Society, 2018). In a magnet, the spins and their domains can soften a measured modulus.", "The measured isotropic Poisson's ratio is 0.19, at 300 K, from the Young's and shear moduli, on a polycrystal with 9–12% of impurities by volume (Kota et al., Journal of the European Ceramic Society, 2018).", "The measured hardness is 7.2 GPa, a Vickers hardness, under 1.96 N, by microindentation, on a polycrystal (Cedervall et al., arXiv:1811.12720, 2018).", "A real order can be non-collinear, or repeat over a longer distance than any of the few arrangements that are calculated.", "An ordered moment that is measured by neutrons includes the orbital part, and in an antiferromagnet is lowered by zero-point fluctuations of the spins, while a calculated one is the spin within a sphere.", "Measured: volume 9.35 Å³/atom (diffraction)."], "structure": {"cell": {"a": 2.965, "b": 11.079, "c": 2.921}, "sites": [["Mn", "4i", 0, 0.1442, 0], ["Al", "2c", 0.5, 0, 0.5], ["B", "4j", 0, 0.2924, 0.5]], "relaxed_in": "r²SCAN", "before_relaxation": {"source": "a measured one from the Crystallography Open Database", "space_group": "Cmmm", "cell": {"a": 2.92, "b": 11.08, "c": 2.89}, "sites": [["Mn", "4i", 0, 0.145, 0], ["Al", "2c", 0.5, 0, 0.5], ["B", "4j", 0, 0.291, 0.5]]}}, "notes_on_the_results": {"notes": ["The formation energy is relative to antiferromagnetic δ-Mn (lower in r²SCAN than its usual form), fcc Al and α-rhombohedral B.", "The relaxed crystal is itself among the listed phases, one from the Materials Project, and the Materials Project or the COD lists a sample in its space group."]}, "run_times": {"relaxation_and_ground_state": ["r²SCAN single point, 31 runs: from 5 s (5 atoms, 1,008 k-points, light settings) to 4.8 min (10 atoms, 504 k-points, spin-polarised, light settings) on 4 vCPUs, summing to 20 min.", "r²SCAN single point, 9 runs (10 atoms, spin-polarised): from 5 s (560 k-points, light settings) to 35 s (594 k-points, light settings) on 16 vCPUs, summing to 2.4 min.", "r²SCAN relaxation, 7 runs (spin-polarised): from 16 s (5 atoms, 800 k-points, 7 steps) to 1.9 min (10 atoms, 480 k-points, 10 steps) on 16 vCPUs, summing to 7.0 min.", "r²SCAN relaxation, with its SCF unconverged (5 atoms, 880 k-points, spin-polarised): 83 s on 16 vCPUs (Intel Xeon).", "r²SCAN single point with band energies (10 atoms, 1,120 k-points, bands at 382 k-points, spin-polarised): 31 s on 16 vCPUs (AMD EPYC).", "Together these used 4.3 vCPU-hours."]}}